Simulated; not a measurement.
{"formula": "Ca2MnZrO6", "space_group": "P2_1/c", "property": "lattice thermal conductivity", "of": {"temperature_K": 600}, "method": {"name": "the phonons' Boltzmann equation with three-phonon, four-phonon and isotope scattering but none by spins, and wave-like tunnelling between branches, on forces from r²SCAN+U", "program": "The DFT code, phono3py 4.13 and FourPhonon 1.3, with our own scripts for the force constants", "known_error": "In our test of r²SCAN near 300 K on 7 crystals with such strongly damped phonons, it was typically a factor of 1.4 from the measured value, and mostly too low. None of those was a metal or a magnet, or held hydrogen."}, "notes": ["The crystal is taken as perfectly ordered, and any mixing of its elements on one kind of site, as in a solid solution, would usually lower the conductivity, and greatly if their masses differ widely.", "The conductivity is a mean over directions, for the perfect lattice as it is at 0 K, whether or not that survives to this temperature.", "The force constants were fitted to the forces in 70 randomly displaced supercells, with Born charges found by perturbation theory with PBEsol+U, on the crystal as relaxed in that, with a U of 3.9 eV on Mn.", "The forces are those of the antiferromagnetic state that was calculated, at 0 K. Heat that the spins carry is left out, and so is their scattering of phonons. That scattering would lower the lattice's part, above all where the spins are disordered. In our test at 300 K, MnF₂, MnO and MnTe, and NiO and Fe₂O₃ with a U, came out at 0.7 to 1.4 times their measured conductivities, but Cr₂O₃ at 3.4 times.", "The strongest bonds set the cubic forces' share, which says little of a loosely held atom.", "The carriers' medians are weighted by the heat that each mode carries, and that of the free path needn't be the product of the other two. These medians follow whichever modes still carry the heat, so more scattering can raise them.", "Branches are counted from the lowest at each wavevector.", "The phonons' mesh has 315 wavevectors, and a listed mode's share of the heat is that of all its equivalent wavevectors together. The modes nearest Γ also stand for the longer waves that the mesh misses, so their shares, and those of the lowest frequencies, depend on the mesh.", "Tunnelling between branches is in the conductivity, and is left out of the shares of the heat and of the medians.", "An element's sites are numbered in the order in which the structure lists them.", "The heat capacity and the diffusivity too are the vibrations' alone.", "Wavevectors q are in the reciprocal axes of the conventional cell.", "The remaining notes are on the crystal's structure and ground state.", "In our tests on oxides, the gap in r²SCAN with a U missed measured ones by 0.5 eV on average, and was about as often too wide as too narrow.", "r²SCAN+U can choose the wrong magnetic order, or give one to a crystal that really has none."], "caution": "Some of these results are doubtful; see the notes after them.", "structure": {"cell": {"a": 5.425, "b": 5.532, "c": 9.414, "beta": 124.82}, "sites": [["Ca", "4e", 0.2381, 0.0454, 0.749], ["Mn", "2a", 0, 0, 0], ["Zr", "2d", 0.5, 0, 0.5], ["O", "4e", 0.1495, 0.2181, 0.4552], ["O", "4e", 0.2372, 0.6978, 0.4557], ["O", "4e", 0.3231, 0.0241, 0.2384]], "relaxed_in": "r²SCAN+U (U = 1.7 eV on Mn)", "starting_structure": "a calculated one from the Alexandria database"}, "values": {"conductivity_W_per_m_K": 3.3, "conductivity_by_axis_W_per_m_K": {"a": 3.3, "b": 3.1, "c": 3.2}, "principal_conductivities_W_per_m_K": [3.1, 3.2, 3.7], "isotopically_pure_conductivity_W_per_m_K": 3.3, "conductivity_in_100_nm_grains_W_per_m_K": 2.9, "conductivity_by_axis_within_one_100_nm_grain_W_per_m_K": {"a": 2.9, "b": 2.7, "c": 2.8}, "frequency_below_which_heat_is_carried_in_100_nm_grains_cm-1": {"50%": 97, "90%": 350}, "percent_of_heat_by_the_lowest_three_branches_in_100_nm_grains": 64, "lattice_thermal_diffusivity_mm2_per_s": 1.0, "isochoric_heat_capacity_MJ_per_m3_K": 3.33, "heat_carriers": {"median_free_path_nm": 15, "median_speed_km_per_s": 3.9, "median_lifetime_ps": 3.2, "percent_of_heat_capacity_that_carries_half_the_heat": 0.44}, "frequency_below_which_heat_is_carried_cm-1": {"50%": 84, "90%": 302}, "percent_of_heat_by_frequency_cm-1": {"0 to 50": 19, "50 to 100": 45, "100 to 150": 12, "150 to 200": 5, "200 to 250": 5, "250 to 300": 3, "300 to 350": 2, "350 to 400": 1, "400 to 450": 3, "over 450": 4}, "percent_of_heat_by_branch": {"1": 24, "2": 22, "3": 25, "4": 2, "5": 2, "6": 1, "7 to 60": 24}, "modes_that_carry_the_most_heat": [{"branch": 3, "at": "q = (1/9, 0, 0)", "equivalent_wavevectors": 2, "frequency_cm-1": 65, "speed_km_per_s": 7.6, "lifetime_ps": 8.4, "percent_of_heat": 3.9}, {"branch": 3, "at": "q = (0, 1/7, 0)", "equivalent_wavevectors": 2, "frequency_cm-1": 69, "speed_km_per_s": 7.6, "lifetime_ps": 6.5, "percent_of_heat": 3.6}, {"branch": 3, "at": "q = (0, 1/7, 1/5)", "equivalent_wavevectors": 4, "frequency_cm-1": 99, "speed_km_per_s": 7.7, "lifetime_ps": 3.6, "percent_of_heat": 3.1}, {"branch": 3, "at": "q = (0, 0, 1/5)", "equivalent_wavevectors": 2, "frequency_cm-1": 74, "speed_km_per_s": 8.2, "lifetime_ps": 5.2, "percent_of_heat": 2.9}, {"branch": 3, "at": "q = (1/9, 0, −1/5)", "equivalent_wavevectors": 2, "frequency_cm-1": 62, "speed_km_per_s": 7.7, "lifetime_ps": 6.1, "percent_of_heat": 2.7}, {"branch": 3, "at": "q = (1/9, 1/7, −1/5)", "equivalent_wavevectors": 4, "frequency_cm-1": 95, "speed_km_per_s": 7.4, "lifetime_ps": 3.4, "percent_of_heat": 2.7}, {"branch": 3, "at": "q = (1/9, 1/7, 0)", "equivalent_wavevectors": 4, "frequency_cm-1": 98, "speed_km_per_s": 7.5, "lifetime_ps": 3.1, "percent_of_heat": 2.5}, {"branch": 1, "at": "q = (1/9, 0, 0)", "equivalent_wavevectors": 2, "frequency_cm-1": 41, "speed_km_per_s": 4.7, "lifetime_ps": 13, "percent_of_heat": 2.3}], "heat_capacity_weighted_anharmonic_linewidth_percent_of_frequency": 4.2, "cubic_forces_at_classical_thermal_displacements_percent_of_harmonic": 19, "four_phonon_percent_of_heat_carrying_phonons_scattering": 15, "tunnelling_percent_of_conductivity": 26}, "ground_state": {"method": "r²SCAN+U", "program": "dft", "energy_above_hull_meV_per_atom": 3, "magnetic_order": "antiferromagnetic"}, "notes_on_the_results": {"notes": ["The direction of the lowest principal value lies along b.", "The conductivity would be 14% higher without four-phonon scattering, and unchanged in the relaxation-time approximation.", "Our own correction for the longest sound waves, which phono3py's mesh samples poorly, gives 14% of the conductivity.", "The grains' walls are taken to scatter every phonon. The conductivity in grains includes 0.87 W/(m K) of tunnelling, which was calculated again with the walls' scattering added to the modes' widths. The values by axis within one grain include tunnelling.", "Tunnelling isn't calculated again for the mean values without four-phonon scattering and with one isotope of each element, but is held at 0.87 W/(m K).", "By the fitted force constants, the lowest optical mode at Γ is 119 cm⁻¹, moving the atoms mostly along a, with 43% of its kinetic energy on Zr, 28% on Ca and 20% on O (11% on O1); and the lowest mode of the waves that double the cell, at q = (0, 0, 1/2), is 83 cm⁻¹, with 35% of its kinetic energy on Zr, 27% on O (11% on O1), 25% on Ca and 13% on Mn. A mode can be low because its atoms are heavy, so these shares needn't show which atom is held most loosely.", "At 600 K its phonons are strongly damped. Heat then also shifts their frequencies, which is left out, and can change the value by a third or more.", "A separate calculation of its harmonic spectrum, by frozen waves, found no imaginary mode at its own wavevectors.", "The remaining notes are on the crystal's structure and ground state.", "In rougher runs, whose k-points may differ, another magnetic order lies only 1.2 meV per Mn above the one that is given, and has a gap in r²SCAN+U that is about 0.3 eV wider."]}, "run_times": {"this_property": ["Drawing of randomly displaced supercells: 2 s on 4 vCPUs (Intel Xeon).", "r²SCAN+U single point, 74 runs (spin-polarised): from 10 s (60 atoms, 6 k-points) to 90 s (100 atoms, 2×2×2 k-mesh) on 16 vCPUs, summing to 43 min.", "PBEsol+U single point (20 atoms, 36 k-points, spin-polarised): 38 s on 4 vCPUs (Intel Xeon).", "PBEsol+U single point (20 atoms, 200 k-points, spin-polarised): 41 s on 16 vCPUs (Intel Xeon).", "PBEsol+U relaxation (20 atoms, 36 k-points, spin-polarised, 5 steps): 37 s on 16 vCPUs (Intel Xeon).", "PBEsol+U single point with band energies, 3 runs (20 atoms, 200 k-points, spin-polarised): from 33 s (bands at 67 k-points) to 1.7 min (bands at 154 k-points) on 16 vCPUs (Intel Xeon), summing to 2.9 min.", "PBEsol+U DFPT permittivity and Born charges with their ground state (20 atoms, 72 k-points, further k-points of its own for the field's response, spin-polarised): 4.5 min on 16 vCPUs (Intel Xeon).", "phono3py and FourPhonon, phonon Boltzmann transport with three-phonon scattering and randomly sampled four-phonon processes, after a fit of force constants to given forces (20 atoms, 315 three-phonon q-points): 6.5 min on 16 vCPUs (AMD EPYC).", "Together these used 16 vCPU-hours."]}}